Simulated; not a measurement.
{"formula": "BaSr2As2", "space_group": "P-3m1", "property": "relaxed structure and formation energy", "method": {"name": "r²SCAN+rVV10", "program": "dft", "known_error": "On compounds with a large volume per atom in our tests, it missed measured formation enthalpies by 0.06 eV per atom and volumes by 1.7% on average. Its competing phases and elements may have used any of our builds. Put on one zero, their energies agreed within 0.13 meV per atom in nine of ten, but about one magnetic run in fifty ended in another state."}, "notes": ["A learned potential took the relaxation's first steps, and DFT finished it. No distortion of lower symmetry was looked for, except any that an order of spins or orbitals brings, so the crystal may be unstable against one.", "The hull is built from a list of measured and predicted phases of these elements, in the same method. Most of those were relaxed by a learned potential and then loosely by DFT, which in a few left the potential's cell as it was.", "The formation energy is relative to bcc Ba, fcc Sr (ferromagnetic in r²SCAN+rVV10, unlike the real metal; the moments lower that metal by about 8 meV per Sr atom) and grey As.", "Our list of phases has no other structure of this formula, so none was compared.", "The gap in r²SCAN+rVV10 is typically 20 to 30% too narrow, by our tests."], "structure": {"cell": {"a": 5.116, "c": 7.905}, "sites": [["Ba", "1a", 0, 0, 0], ["Sr", "2d", "1/3", "2/3", 0.3496], ["As", "2d", "1/3", "2/3", 0.7591]], "relaxed_in": "r²SCAN+rVV10", "before_relaxation": {"source": "a calculated one from the Alexandria database", "space_group": "P-3m1", "cell": {"a": 5.144, "c": 8.075}, "sites": [["Ba", "1a", 0, 0, 0], ["Sr", "2d", "1/3", "2/3", 0.3512], ["As", "2d", "1/3", "2/3", 0.7579]]}}, "values": {"formation_energy_eV_per_atom": -1.353, "energy_above_hull_meV_per_atom": 2, "cohesive_energy_eV_per_atom": 3.8, "band_gap_eV": 1.7, "gap_is_direct": false, "least_direct_gap_eV": 1.76, "density_g_per_cm3": 4.28, "volume_Å3_per_atom": 35.84, "magnetic_order": "none", "dimensions_of_bonding": 3, "is_polar": false, "nearest_neighbours_Å": {"Sr–As": 3.08, "Ba–As": 3.51}, "neighbours": {"Ba": "6 As at 3.51 Å [BaAs₆ octahedron, angles 87 to 93°]", "Sr": "4 As (3 at 3.08 and 1 at 3.24 Å) [SrAs₄ tetrahedron, angles 106 to 113°]", "As": "4 Sr (3 at 3.08 and 1 at 3.24 Å) and 3 Ba at 3.51 Å"}, "shortest_distances_of_other_pairs_Å": {"Sr–Sr": 3.79}, "lowest_mixture_of_other_formulas": [{"formula": "Sr3As2", "space_group": "Pnma", "share_of_atoms": 0.667, "formation_energy_eV_per_atom": -1.357, "structure_is_by_analogy": true}, {"formula": "Ba3As2", "space_group": "I-42d", "share_of_atoms": 0.333, "formation_energy_eV_per_atom": -1.353, "structure_is_by_analogy": true}], "energy_above_that_mixture_meV_per_atom": 2}, "notes_on_the_results": {"notes": ["Through its 6 As, Ba shares edges with 6 Ba and 6 Sr, and corners with 12 Sr. Through its 4 As, Sr shares edges with 3 Ba and 3 Sr, and corners with 6 Ba and 6 Sr (Sr–As–Sr 113°).", "The relaxed crystal is itself among the listed phases, one built by analogy with a form of BaMg₂As₂.", "No moments survive from a start with parallel spins.", "The band gap is indirect, from a point near k = (0.17, 0.16, 0.49) to M. The least direct gap lies at M. Here k is in the reciprocal axes of the conventional cell."]}, "run_times": {"relaxation_and_ground_state": ["The learned potential PET-MAD, first guess at the structure, which DFT may not use (5 atoms): 12 s on 4 vCPUs (Intel Xeon).", "r²SCAN+rVV10 single point (5 atoms, 75 k-points, spin-polarised): 7 s on 4 vCPUs (AMD EPYC).", "r²SCAN+rVV10 relaxation (5 atoms, 75 k-points, 6 steps): 6 s on 4 vCPUs (AMD EPYC).", "r²SCAN+rVV10 relaxation (5 atoms, 288 k-points, 2 steps): 4 s on 16 vCPUs (AMD EPYC).", "r²SCAN+rVV10 single point with band energies, 4 runs (5 atoms, 75 k-points): from 4 s to 7 s (both of those: bands at 21 k-points) on 4 vCPUs (AMD EPYC), summing to 25 s.", "Together these used 4.4 vCPU-minutes."]}}